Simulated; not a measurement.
{"formula": "Mg6RhIr", "space_group": "Pmm2", "property": "orbital make-up of the electronic states", "method": {"name": "r²SCAN, with Löwdin's projections of the states", "program": "our DFT code", "known_error": "In our tests on 61 crystals, our DFT code and VASP agreed within 0.05 eV on a centre and 1 point on a share nine times in ten, but another choice of orbitals often changes a share by 10 to 60% of itself, and typically moves a centre by 0.1 eV, or by 0.3 for an early metal's d and 0.7 for a metal's p."}, "notes": ["Our DFT code projects the states on free atoms' orbitals, made orthogonal by Löwdin's method, and our own script averages over energy, so counts and shares are approximate.", "A shell's centre is the mean energy of the middle 80% of its filled states, over all its element's atoms, and its marks are the means around their 10% and 90% points. Its count includes its share of the bonds, so a formally empty shell has one too.", "Energies are from the Fermi level, and states are counted down to −12 eV. A shell may have gaps between its marks, so its centre is a mean and needn't be a level. Weight in a distant band can pull a mark far out, and the centre too.", "Densities of states are of both spins, and are converged to about 5%, except beside narrow peaks and in dips. Those at the Fermi level are averaged over about 0.1 eV, so beside a steep edge they take in its tail.", "These states are calculated without spin–orbit coupling, which would split Ir 5d."], "caution": "Some of these results are doubtful; see the notes after them.", "structure": {"cell": {"a": 4.635, "b": 5.813, "c": 5.099}, "sites": [["Mg", "1a", 0, 0, 0], ["Mg", "1d", 0.5, 0.5, 0.2645], ["Mg", "2g", 0, 0.2502, 0.4616], ["Mg", "2h", 0.5, 0.2469, 0.7986], ["Rh", "1b", 0, 0.5, 0.9454], ["Ir", "1c", 0.5, 0, 0.3109]], "relaxed_in": "r²SCAN", "starting_structure": "a calculated one from the Open Quantum Materials Database"}, "values": {"filled_shells": {"Rh 4d": {"electrons_per_atom": 9.0, "centre_eV": -2.08, "lower_mark_eV": -3.2, "upper_mark_eV": -1.2}, "Ir 5d": {"electrons_per_atom": 8.8, "centre_eV": -2.27, "lower_mark_eV": -3.5, "upper_mark_eV": -1.2}}, "states_at_the_fermi_level_per_eV_per_atom": 0.39, "mean_states_per_eV_per_atom_in_ranges_from_the_fermi_level": {"−1.5 to 0 eV": 0.42, "−0.3 to 0 eV": 0.39, "0 to 0.3 eV": 0.38, "0 to 1.5 eV": 0.35}, "shares_at_the_fermi_level_percent": {"Ir 5d": 16, "Rh 4d": 15, "the rest": 69}, "states_at_the_fermi_level_per_eV_per_atom_of_its_element": {"Rh 4d": 0.47, "Ir 5d": 0.5}}, "ground_state": {"method": "r²SCAN", "program": "our DFT code", "energy_above_hull_meV_per_atom": 39, "magnetic_order": "none"}, "notes_on_the_results": {"notes": ["Within 1.5 eV of the Fermi level the density of states, per eV and atom and averaged over about 0.1 eV, is highest (0.98) at the lower end of that range. Within 1.5 eV of the Fermi level it is lowest (0.30) at +1.30 eV.", "The rest of the states lies in shells that aren't named, such as most elements' outer s, or in no orbital, as between the atoms. At the Fermi level it is so large that the named shells are a poor description. Most metals' empty p shells aren't projected on, so their neighbours' counts and shares take in part of that weight."]}, "run_times": {"this_property": ["Our DFT code, r²SCAN single point with density of states (8 atoms, 336 k-points, 2,184-point k-mesh for the density of states): 31 s on 16 vCPUs (AMD EPYC)."]}}